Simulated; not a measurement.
{"step": "CH3OH* → CH3O* + H*", "covered_by": "PhMe*, 2 in the cell, or 1.1 a nm²", "abbreviations": {"PhMe": "toluene, C7H8"}, "face": "Mo(110)", "about": "Part of a network of reactions for the thermal atomic layer deposition of Mo on itself. The slab was cut from the crystal at rev-vdW-DF2's lattice (a = 3.149 Å), and is 6.7 Å thick, with its lowest 50% of atoms held. In rev-vdW-DF2's tests of this slab with Cl, CO and an adatom, a finer k-mesh than the energies' moved an energy of adsorption by up to 0.03 eV (1.5%), a wider cell (where the site was the same) by 0.02 eV (0.8%), and more held layers by 0.02 eV (0.9%), where the percentages are of those energies' mean size. ", "method": "Plane-wave PAW DFT in our DFT code. rev-vdW-DF2 made the structures and vibrations, from starts that learned potentials proposed, and r²SCAN+rVV10, optB88-vdW and RPBE are single points on those structures. optB88-vdW is close kin to rev-vdW-DF2, so their agreement shows little. RPBE has no dispersion, so it binds large fragments too weakly, to the slab and to each other. A star marks what is adsorbed. Energies are electronic, with no zero-point energy unless they say so. PET-MAD ran with D3 dispersion. The slab is Mo100, with its lowest 50 atoms held, in a cell of 1.75 nm² by 25 Å, with a dipole correction. Its k-mesh is 2×2 shifted for structures and 3×3 for energies, which are extrapolated from a Gaussian smearing of 0.2 eV. Each energy had a search for lower electronic states. rev-vdW-DF2's also tested for a magnet, and the other methods have spin only where it found one. In a bond or a structure the slab's atoms are marked (s) and the layer's (l), and z is from the slab's highest atom under the layer alone. Atoms count as bonded within 1.22 times the sum of their covalent radii plus 0.1 Å, and hollows of different stacking aren't told apart. Wavenumbers are with the slab held still, so by the reduced mass the stretch of a bond to one of its atoms is too low, by up to about half where that atom is much the lighter. The layer is held still too, so the stretch of a heavy atom's bond to one of its light atoms can be several times too low. The layer's copies are spectators, and whatever the equation names is added to them. Every structure has that same count, which stay whole on the slab but are arranged anew, and its energy is taken against the layer alone, as its own search arranged it, which needn't be the lowest way. What is added can squeeze the spectators into the rest of a small cell, which can cost more than on a wide face at this coverage. Only a metal atom that is added, bare or in a complex, may bond to spectators, and not if one of its ligands is their like. Any other bond to one counts as another species, and so as another step. Whether such a layer would form, or last at a process's temperature, isn't tested here. Each reactant and product is at its lowest found, in a cell of its own with the whole layer.", "the_layer_alone_in_rev-vdW-DF2": {"copies_by_their_bonds": {"C to 1 Mo (×3); C to 2 Mo (×2); C to 3 Mo": 2}}, "search": "The learned potential PET-MAD began 18 scans and 40 guesses with the bonds half made, tried tops in 64 further arrangements of the spectators, and refined the lowest. DFT tried 3 of its lowest paths, and a lower one may exist. Moves between sites, of the spectators too, are taken to be faster than the step.", "known_errors": ["Against 15 barriers of small molecules on Ru, Rh, Ir and NiAl, derived from measurements (three are those of functionals that match molecular beams, one of them RPBE), the mean absolute error was 0.41 eV (46% of the mean size) in rev-vdW-DF2, 0.50 (55%) in r²SCAN+rVV10, 0.35 (39%) in optB88-vdW and 0.16 (18%) in RPBE. On average rev-vdW-DF2 put the 7 from the gas 0.56 eV (77%) too low, the 5 splittings on the surface 0.29 eV (31%) too low and the 3 recombinations 0.28 eV (22%) too high. In rev-vdW-DF2, 29 differences between them of over 0.2 eV (0.87 on average) were 58% off, and 86% had the right sign. So rev-vdW-DF2 missed our pass mark (0.2 eV and 25%, with differences under 50% off and 85% right in sign). RPBE met it. Trends between faces are barely tested. No measured case had a halogen, a precursor or a large ligand, or was on Mo or a silicide.", "That check is of clean faces. Among spectators only two values were checked, water's binding among O on Ru and CO's barrier to burning among O on Rh (with 0.44 of a layer, against the measured 0.5), and the mean absolute error was 0.18 eV (20% of the mean size) in rev-vdW-DF2, 0.33 (37%) in r²SCAN+rVV10, 0.18 (21%) in optB88-vdW and 0.27 (30%) in RPBE. These are too few for a pass.", "A lower arrangement may exist. A fragment that is no step's reactant has seldom had such a start.", "Of 161 random states and tops on covered faces, a search twice as long from another seed found one lower by over 0.1 eV for 29 (18%), by 1.12 eV at most, and only a higher one for 25. It found one for 1 of the 2 that had none.", "In 14 random cases with no spin in the narrower cells, VASP's r²SCAN+rVV10 gave the saddles' heights over their two ends within 0.008 eV of this program's on average (1.0% of their mean size), and 0.04 eV at worst."], "outcome": "The top is a saddle that was converged on DFT's forces, with a negative curvature along its mode. DFT relaxations from its two sides gave the structures before and after it. Those could stop at 0.05 eV/Å, so either may be a shelf and no true minimum.", "top_above_the_reactants_eV": {"covered": {"rev-vdW-DF2": 0.24, "r²SCAN+rVV10": 0.24, "optB88-vdW": 0.28, "RPBE": 0.4, "range": "0.16 eV, 55% of their mean size (0.04 eV without RPBE)"}, "clean": {"rev-vdW-DF2": 0.25, "r²SCAN+rVV10": 0.25, "optB88-vdW": 0.28, "RPBE": 0.41}}, "top_above_the_free_molecule_eV": {"covered": {"rev-vdW-DF2": -0.51, "r²SCAN+rVV10": -0.61, "optB88-vdW": -0.51, "RPBE": 0.25, "range": "0.86 eV, 183% of their mean size (0.10 eV without RPBE)", "signs": "differ, but only by RPBE's"}, "clean": {"rev-vdW-DF2": -0.6, "r²SCAN+rVV10": -0.72, "optB88-vdW": -0.59, "RPBE": 0.13}}, "top_above_the_products_eV": {"covered": {"rev-vdW-DF2": 1.85, "r²SCAN+rVV10": 1.99, "optB88-vdW": 1.89, "RPBE": 1.7, "range": "0.29 eV, 16% of their mean size (0.14 eV without RPBE)"}, "clean": {"rev-vdW-DF2": 1.82, "r²SCAN+rVV10": 1.94, "optB88-vdW": 1.86, "RPBE": 1.7}}, "reaction_energy_eV": {"covered": {"rev-vdW-DF2": -1.62, "r²SCAN+rVV10": -1.75, "optB88-vdW": -1.61, "RPBE": -1.3, "range": "0.45 eV, 29% of their mean size (0.14 eV without RPBE)", "signs": "agree"}, "clean": {"rev-vdW-DF2": -1.57, "r²SCAN+rVV10": -1.69, "optB88-vdW": -1.58, "RPBE": -1.29}}, "rise_of_the_top_from_the_clean_face_eV": {"rev-vdW-DF2": 0.08, "r²SCAN+rVV10": 0.1, "optB88-vdW": 0.08, "RPBE": 0.11, "range": "0.03 eV, of values near zero (0.02 eV without RPBE)", "signs": "agree"}, "rates": {"about": "By transition-state theory, at kT/h over the highest in free energy of the top and the two sides, with no tunnelling, diffusion or count of equivalent paths. Where two fragments meet, a constant is per site, and is to be multiplied by both coverages. The adsorbate's atoms vibrate harmonically on a rigid slab, with imaginary modes and those under 50 cm⁻¹ raised to that, which understates the entropy of what is loosely bound. They leave out the layer's own vibrations and the entropy of its arrangements.", "°C": [200, 300, 400], "forward": {"rev-vdW-DF2_zero_point_change_to_the_top_eV": -0.18, "rev-vdW-DF2_prefactor_over_the_top_at_300_°C_per_s": "2.3e+12", "log10_rate_constant_per_s": {"rev-vdW-DF2": [11.7, 11.9, 12.0], "r²SCAN+rVV10": [11.7, 11.8, 12.0], "optB88-vdW": [11.3, 11.5, 11.7], "RPBE": [10.0, 10.4, 10.8], "range": [1.7, 1.5, 1.2], "range_without_RPBE": [0.4, 0.4, 0.3]}}, "backward": {"rev-vdW-DF2_zero_point_change_to_the_top_eV": -0.06, "rev-vdW-DF2_prefactor_over_the_top_at_300_°C_per_s": "3.0e+13", "log10_rate_constant_per_s": {"rev-vdW-DF2": [-5.7, -2.3, 0.1], "r²SCAN+rVV10": [-7.1, -3.5, -0.9], "optB88-vdW": [-6.1, -2.6, -0.1], "RPBE": [-4.1, -1.0, 1.3], "range": [3.0, 2.5, 2.2], "range_without_RPBE": [1.4, 1.2, 1.0]}}, "from_the_gas": {"about": "Of an ideal gas that is trapped at every collision, and then either leaves or takes this step, on 15 sites a nm². It assumes a free way to where the path begins, which may be a ready hole in the layer, so the real chance may be orders of magnitude lower.", "collisions_per_site_and_s_at_10_Pa": [14000.0, 13000.0, 12000.0], "log10_chance_per_collision_if_the_way_in_is_free": {"rev-vdW-DF2": [0.0, 0.0, 0.0], "r²SCAN+rVV10": [0.0, 0.0, 0.0], "optB88-vdW": [0.0, 0.0, 0.0], "RPBE": [-5.0, -4.6, -4.3], "range": [5.0, 4.6, 4.3], "range_without_RPBE": [0.0, 0.0, 0.0]}}}, "in_rev-vdW-DF2": {"apart": {"CH3OH*": "O to 1 Mo", "CH3O*": "O to 3 Mo", "H*": "H to 3 Mo"}, "along_the_path": {"before": {"eV_against_the_top_on_the_structures_mesh": -0.16, "parting_O5–H6_Å": 1.0, "bonded": "O to 2 Mo"}, "top": {"eV_against_the_top_on_the_structures_mesh": 0.0, "parting_O5–H6_Å": 1.19, "bonded": "O to 2 Mo"}, "after": {"eV_against_the_top_on_the_structures_mesh": -1.81, "parting_O5–H6_Å": 2.85, "bonded": "O to 3 Mo; H to 3 Mo"}}, "at_the_top": {"bonds_to_the_slab_Å": {"O5–Mo(s)": [2.29, 2.3]}, "own_bonds_Å": {"C1–H2": 1.1, "C1–H3": 1.1, "C1–H4": 1.1, "C1–O5": 1.45, "O5–H6": 1.19}, "bader_charge_e": -0.39, "bader_charges_e": {"C1": 0.44, "H2": 0.03, "H3": 0.02, "H4": 0.02, "O5": -1.1, "H6": 0.2}, "work_function_eV": {"the_layer_alone": 3.99, "with_it": 3.75}, "wavenumbers_cm-1": "1124i 79 99 120 197 251 299 712 929 1085 1118 1274 1393 1424 1433 2930 3011 3017", "to_the_nearest_spectators_Å": ["H4–H(l) 2.59", "H3–H(l) 2.81"], "structure_Å": "C1 0.00 0.00 3.04; H2 0.99 -0.25 3.44; H3 -0.79 -0.45 3.66; H4 -0.13 1.09 3.00; O5 -0.10 -0.52 1.69; H6 0.47 -1.52 1.42; Mo(s) -1.47 -0.09 -0.09; Mo(s) 1.29 -0.17 -0.11; H(l) 0.61 3.51 2.44; H(l) -3.37 -0.14 2.62"}}, "notes": ["Some of the clean face's values are from a cell of another width."], "doubts": ["The barrier to getting through the layer from the gas has no estimate here, and may be what limits this step."], "run_times": ["a search for a fragment's layers with the learned potential PET-MAD (175 atoms): 1,630 s on 16 vCPUs (AMD EPYC).", "anneals by molecular dynamics, and relaxations with a learned potential, and not DFT (130 atoms): 56 s on one shared H100.", "relaxations with a learned potential, and not DFT (130 atoms): 2 s on one shared H100.", "rev-vdW-DF2 relaxation of a slab in our DFT code, 4 runs (130 atoms): 280 to 447 s each on 16 vCPUs (AMD EPYC).", "rev-vdW-DF2 single point on a slab in our DFT code, with a search for lower electronic states, 3 runs (130 to 136 atoms): 67 to 1,777 s each on 16 vCPUs (AMD EPYC, Intel Xeon).", "a search for a fragment's poses with the learned potential PET-MAD (106 atoms): 229 s on 16 vCPUs (AMD EPYC).", "a search for a step's saddles with the learned potential PET-MAD, 2 runs (106 to 136 atoms): 1,126 to 1,556 s each on 16 vCPUs (AMD EPYC, Intel Xeon).", "a search for a fragment's poses among spectators with the learned potential PET-MAD (136 atoms): 488 s on 16 vCPUs (Intel Xeon).", "rev-vdW-DF2 search for a saddle and its ends in our DFT code, with the learned potential PET-MAD choosing the steps (136 atoms): 2,649 s on 16 vCPUs (AMD EPYC).", "r²SCAN+rVV10 single point on a slab in our DFT code, with a search for lower electronic states, 2 runs (130 to 136 atoms): 367 to 587 s each on 16 vCPUs (AMD EPYC, Intel Xeon).", "optB88-vdW single point on a slab in our DFT code, with a search for lower electronic states, 2 runs (130 to 136 atoms): 108 to 120 s each on 16 vCPUs (AMD EPYC).", "RPBE single point on a slab in our DFT code, with a search for lower electronic states, 2 runs (130 to 136 atoms): 120 to 133 s each on 16 vCPUs (Intel Xeon).", "rev-vdW-DF2 force constants of an adsorbate by finite differences in our DFT code (136 atoms): 2,572 s on 16 vCPUs (Intel Xeon)."]}